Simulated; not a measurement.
{"formula": "Zr3CSe3", "space_group": "P2_1/m", "property": "Bader charges", "method": {"name": "r²SCAN, with Bader's analysis of the density", "program": "our DFT code", "known_error": "In our tests on over 100 crystals, our DFT code's and VASP's mean charges of an element differed by 0.01 e in the median, and by about 0.3 e at most, in perchlorates, where our DFT code's match a calculation with all the electrons."}, "notes": ["Sites are numbered by element in the order of the structure's list, and are given only where an element's atoms differ by 0.05 e or more.", "A Bader charge is not an oxidation state: in a salt it's usually smaller, and in an alloy it also counts how the atoms share the space.", "Our own script averages the atoms' charges, and gives any maximum of the density on a bond between two like atoms of a non-metal or metalloid to those atoms.", "Electrons between the atoms, as in an electride, count as an atom's unless the density has a maximum there."], "values": {"mean_charges_e": {"Zr": 1.85, "C": -2.23, "Se": -1.1}, "charges_of_unlike_sites_e": {"Zr1": 1.77, "Zr2": 1.92, "Zr3": 1.85, "Se1": -1.11, "Se2": -1.21, "Se3": -1.0}, "mean_basin_volumes_Å3": {"Zr": 13.3, "C": 16.2, "Se": 28.0}}, "structure": {"cell": {"a": 7.519, "b": 3.597, "c": 10.378, "beta": 90.98}, "sites": [["Zr", "2e", 0.0961, 0.25, 0.3919], ["Zr", "2e", 0.1176, 0.25, 0.8441], ["Zr", "2e", 0.6788, 0.25, 0.3791], ["C", "2e", 0.1201, 0.25, 0.6228], ["Se", "2e", 0.1414, 0.25, 0.1265], ["Se", "2e", 0.6201, 0.25, 0.6326], ["Se", "2e", 0.6255, 0.25, 0.1267]], "relaxed_in": "r²SCAN", "starting_structure": "a calculated one from the Alexandria database"}, "ground_state": {"method": "r²SCAN", "program": "our DFT code", "energy_above_hull_meV_per_atom": 21, "magnetic_order": "none"}, "run_times": {"this_property": ["Our DFT code, r²SCAN single point with Bader charges (14 atoms, 330 k-points): 24 s on 16 vCPUs (AMD EPYC)."]}}